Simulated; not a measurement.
{"formula": "Rb2TcBrCl5", "space_group": "I4mm", "property": "refractive index and optical absorption", "method": {"name": "r²SCAN+rVV10 by independent particles, moved to HSE06's gap, without excitons, local fields, phonons or spin–orbit coupling", "program": "dft", "known_error": "We have no test on magnets, and in our tests on 54 other crystals with direct gaps over 1.2 eV, it missed the refractive index measured below the gap by 3% on average."}, "notes": ["In a magnet one shift for all transitions is crude, and those within an ion's own shell, which colour many such crystals, are missing.", "The onsets share the error of HSE06's gap. In our one test on a magnet of a 4d or 5d metal HSE06's gap was about 2 eV wider than the measured one, and in 44 magnetic insulators of 3d metals it missed by 0.7 eV on average.", "The remaining notes are on the crystal's structure and ground state.", "Without a U, the gap in r²SCAN+rVV10 of a compound with moments on an open d shell can be several times too narrow.", "r²SCAN+rVV10 can choose the wrong magnetic order, or give one to a crystal that really has none."], "structure": {"cell": {"a": 7.058, "c": 9.954}, "sites": [["Rb", "4b", 0, 0.5, 0], ["Tc", "2a", 0, 0, 0.2509], ["Br", "2a", 0, 0, -0.0012], ["Cl", "2a", 0, 0, 0.4889], ["Cl", "8c", 0.2367, 0.2367, 0.2496]], "relaxed_in": "r²SCAN+rVV10", "starting_structure": "a calculated one from the Alexandria database"}, "values": {"refractive_index_at_long_wavelengths": 1.91, "electronic_permittivity": 3.66, "refractive_index_at_589_nm": 1.99, "refractive_index_at_589_nm_by_polarisation": {"across c": 1.97, "along c": 2.04}, "birefringence_at_long_wavelengths": 0.048, "birefringence_at_589_nm": 0.067, "abbe_number": 14, "onset_of_direct_absorption_at_1_per_μm_eV": 3.33, "onset_above_band_gap_eV": 0.18, "onset_of_direct_absorption_at_10_per_μm_eV": 3.37, "direct_absorption_at_589_nm_per_μm": 0, "efficiency_of_an_ideal_solar_cell_0.5_μm_thick_by_direct_absorption_percent": 2.0}, "ground_state": {"method": "r²SCAN+rVV10", "program": "dft", "energy_above_hull_meV_per_atom": 4, "magnetic_order": "antiferromagnetic"}, "notes_on_the_results": {"notes": ["Every transition is moved up by 1.07 eV, which makes the least direct gap 3.15 eV, as in HSE06. That is also its band gap.", "The transition across r²SCAN+rVV10's least direct gap is forbidden or nearly so: its Kane energy 2|p|²/m is under 0.01 eV. The first transition at that point whose mean Kane energy is 1 eV or more lies 0.98 eV higher.", "The polarisations' onsets lie close together: their spread, from where one reaches 1 per μm to where all do, is 0.02 eV.", "Up to 10 eV, the mean ε₂, smoothed by 0.1 eV, has 6 peaks, of which the lowest in energy and the most prominent are 1.6 at 3.4 eV, 3.0 at 4.3 eV, 3.5 at 6.7 eV and 2.7 at 7.5 eV.", "Sunlight (AM1.5G) offers 1.2 mA/cm² above the band gap of 3.15 eV, of which a film 500 nm thick on a mirror, with no reflection at its front, absorbs 0.8. With only the radiative loss of a perfect absorber with that gap, a film's efficiency would be 2.0%."]}, "run_times": {"this_property": ["HSE06 single point with band energies (18 atoms, 3×3×3 k-mesh, bands at 6 k-points, spin-polarised): 46 s on 16 vCPUs (AMD EPYC).", "r²SCAN+rVV10 single point with independent-particle optics (18 atoms, 96 k-points, 48-point k-mesh for the optics, 174 bands, k·p interpolation between the k-points, spin-polarised): 53 s on 16 vCPUs (AMD EPYC).", "r²SCAN+rVV10 single point with independent-particle optics (18 atoms, 96 k-points, 1 k-point for the optics, 43 empty bands, spin-polarised): 33 s on 16 vCPUs (AMD EPYC).", "Together these used 35 vCPU-minutes."]}}